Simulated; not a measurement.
{"title": "HBr splitting its H–Br bond, from starts over Ga and AsH, on bare GaAs(110) (after 1 HBr)", "sort": "an anion's further protonation", "process": "chemical etching, by neutral molecules or atoms in a vacuum, with no ions, light or solvent", "equation": "*AsH + HBr(g) → Br (on 1 Ga) + *AsH–H", "notation": "A star marks an atom that is bound to the rest of the solid, a dot a dangling bond, and (g) one molecule or atom in the gas. A cation is written with every halogen that touches it, shared ones included, and without its other anions, so that isn't its valence.", "surface": "bare GaAs(110). The surface had already been through *Ga + *As + HBr(g) → *Ga–Br + *As–H. Each earlier step gave the lowest such product that a search found, whatever its barrier.", "molecules": ["HBr, hydrogen bromide"], "series": [{"series": "A molecule parts over two of the surface's atoms (the etchant: HBr; the proton's relay: none; the earlier steps: 1 × HBr on one anion; the atoms to which its halves are drawn: a cation and AsH)", "what_changes": "the surface and its site", "here": "bare GaAs(110); Ga and AsH"}, {"series": "A molecule parts over two of the surface's atoms (the etchant: HX; the proton's relay: none; the surface: bare GaAs(110); the earlier steps: 1 × HX on one As; the atoms to which its halves are drawn: Ga and AsH)", "what_changes": "the halogen X", "here": "Br"}], "method": {"slab": "The slab was cut from the bulk crystal, with 5 atomic layers and a bare, relaxed back. The lowest 2 are held. For this record DFT relaxed all but the 24 held atoms of the slab's 62 (Ga₃₀As₃₀HBr), in a periodic cell of 11.98 by 11.30 Å at 90° (1.35 nm²) that is 25 Å high. The cell's sides and the held atoms' places were set beforehand, with our DFT code, another plane-wave PAW code.", "dft": "Plane-wave PAW DFT in VASP 6.6.1, with a cutoff of 500 eV, a 2×2 mesh of k-points shifted from Γ by 0.5 and 0.5 of a step, Gaussian smearing of 0.01 eV and a dipole correction. Each gas is one molecule in a box, at the same cutoff. The PAW datasets are VASP's As_GW, As_d, Br_GW, Ga_d and H_GW, whose projectors are applied in real space on slabs. Of an element's two, the one with the d shell as valence is for its atoms in the bonds that the search named, those that leave, those bound to N, O or F before the step, and a gas's. Structures were converged on r²SCAN+rVV10's own forces, to 0.045 eV/Å unless a doubt says otherwise, by our optimiser, in which a learned potential only chooses the next point. Each energy is then a single point from a fresh start, with its total moment held at a whole number. Where a closed shell on a slab had orbitals that polarise easily, or a narrow gap, a start with opposed moments was tried too, and a triplet if that won, if the gap was narrow or, in r²SCAN+rVV10, if one atom had filled and empty levels close together. A molecule with a small gap was tried at other total moments. Other methods began from r²SCAN+rVV10's moments, and on a slab kept an open shell's total. The lowest state is given, and that search can miss a lower one. The values in HSE06-D3(BJ), rev-vdW-DF2 and RPBE are such single points on r²SCAN+rVV10's structures, and not those methods' own minima or saddles. RPBE has no dispersion term, so can put a state that dispersion binds, as it does a large adsorbed molecule, far too high. Short launches in RPBE start each run, seed its spins, and print the charges of r²SCAN+rVV10's orbitals, which they then hold still. Their energies and forces, of which VASP can warn, aren't used. HSE06's exact exchange is on VASP's coarser grid (PRECFOCK = Fast), which by an estimate puts about 1% of such cases off by 0.02 to 0.05 eV, or over 10% of a small value.", "search": "Paths were searched with the potential PET-MAD (PET-MAD-S 1.6, learned from r²SCAN without spin), with D3(BJ) added. From 5 choices of reacting atoms it relaxed 287 poses with the bonds half made, tried to climb from 8 of them to saddles, and drove the bonds from 78 other starts, and found 3 paths, repeats included. The choices were of these sorts: over two bonded atoms; over two atoms that aren't bonded. 4 of the lowest paths were then tried in DFT. A path, or another reaction altogether, may exist. Beside those counts, a second search from 26 new starts, with another learned potential, offered DFT two further paths.", "zero_point_terms": "They are harmonic, from the vibrations of 9 atoms at and around the reacting bonds, with all the others held. DFT's are from central differences of 0.03 Å, which soften the turning of an X–H, so that a free H₂'s or HF's reads up to about 200i cm⁻¹. "}, "known_errors": ["This sort of step hasn't been checked against measurements. Where 17 saddles from the same search were set against experiments, mostly for small molecules on silicon and metals, r²SCAN+rVV10's energy from the gas was off by 0.38 eV on average (70% of their mean size), and too low in 16. These checks, and any counts of repeated searches, are from calculations in our DFT code, another code. The quickest 26 of 28 steps that were searched afresh in both codes had the same sort of outcome, though in one a search found only a part of the path. Their r²SCAN+rVV10 barriers and other energies differed by a mean 0.018 eV (under 2%), and by at most 0.05 eV but for two reaction energies (0.13 and 0.28 eV), whose searches probably found different products. The other 2 weren't compared.", "In a random 44 steps with a whole barrier, a harder search from another seed moved that by a mean 0.04 eV (3%), and lowered no highest saddle by over 0.05 eV, but in two it found only a barrier 0.3 or 0.5 eV (5 or 48%) higher. Of eight with a partial or stray path, it lowered one by 1.05 eV (75% of those barriers' mean). Of 11 with no barrier, it gave a saddle in one. ", "Energies are electronic ones, extrapolated to no smearing, with no zero-point, thermal or entropy terms and no spin–orbit coupling. They hold for this slab and coverage, and the slab's size wasn't varied for this case.", "A surface that earlier steps prepared may not be in its lowest form. "], "doubts": ["Some of these results are doubtful; see the notes after them."], "reacting_bonds": {"mechanism_searched": "The molecule's Br is drawn towards Ga, but may end elsewhere. Its H goes to AsH.", "where_the_product's_search_began": "over two bonded atoms", "bonds_to_form": ["As55–H64"], "bonds_to_break": ["Br63–H64"], "pairs_that_the_search_drew_together": ["Ga51–Br63"], "bonds_free_to_break_or_stay": ["Ga51–As55"]}, "outcome": "No path for this step was found, so the barrier is unknown. The search ended thus: “It reacted in another way first.” The product is the lowest that a separate search with the potential found, relaxed by DFT. That was the first search's, and a lower one was then found. The lowest product found is Br (on 3 Ga) + *AsH–H.", "values": [{"quantity": "barrier", "definition": "No path was found.", "eV": null}, {"quantity": "reaction energy", "definition": "The energy of the surface after the step less that of the reactants apart. It's negative where the step releases energy.", "eV": {"r²SCAN+rVV10": -0.6, "HSE06-D3(BJ)": -0.68, "rev-vdW-DF2": -0.53, "RPBE": -0.01}, "agreement": "The slab's 3 methods with dispersion agree on the sign, and span 0.15 eV, or 25% of r²SCAN+rVV10's value.", "zero_point_term_to_add_eV": {"r²SCAN+rVV10": 0.05}}, {"quantity": "reaction energy to the lowest product found", "definition": "The energy of the same bond's splitting, to the lowest product found, which another step's search on this surface had reached, and DFT relaxed again here. No path to that product was calculated. This case's series take this value. In it As55 is bonded to H64, H62 and Ga51; Br63 is bonded to Ga40, Ga49 and Ga51; H64 is bonded to As55. The lowest product also has Ga40–As55 and Ga49–As55 parted, which its energy includes.", "eV": {"r²SCAN+rVV10": -0.77, "HSE06-D3(BJ)": -0.76, "rev-vdW-DF2": -0.81, "RPBE": -0.35}, "agreement": "The slab's 3 methods with dispersion agree on the sign, and span 0.05 eV, or 6% of r²SCAN+rVV10's value. RPBE, without dispersion, has the same sign as r²SCAN+rVV10."}], "states": {"about": "All of these are r²SCAN+rVV10's, unless a key names another method. An atom's number is its place in the cell, and a bonded neighbour is any atom within about 1.3 times the sum of the covalent radii, which at a saddle can be a mere contact. Energies count from the surface before the step, with any arriving gas far away. Stiff vibrations are the harmonic ones above 1300 cm⁻¹, of the atoms around the reacting bonds alone. A slab's gap and edges are those of the whole thin slab at its k-points, surface states and underside included, so they aren't the material's own. Those points omit Γ, so they can overstate even the slab's gap, and serve only to compare states. Where a molecule has no bound empty level, its LUMO is a state of its box. The dipole is the whole cell's, and is positive where its positive end is on top. Bader's charges are from VASP's smooth valence density, in basins that critic2 found, and in tests lay up to 0.23 e from those of our DFT code (about 6% of Si's, and 10% of H's). ", "in_order": [{"state": "the surface before the step", "is": "a minimum", "lengths_Å": {"Ga51–As55": 2.43}, "stiff_vibrations_per_cm": [2185], "bonded_neighbours_Å": {"Ga51": "As57 2.38, As45 2.39, As55 2.43", "As55": "H62 1.51, Ga51 2.43, Ga40 2.46, Ga49 2.52"}, "bader_charges_e": {"Ga51": 0.67, "As55": -0.28}, "gap_eV": {"r²SCAN+rVV10": 1.7, "HSE06-D3(BJ)": 2.05}, "band_edges_from_the_vacuum_eV": {"r²SCAN+rVV10": {"highest_filled": -5.76, "lowest_empty": -4.07}, "HSE06-D3(BJ)": {"highest_filled": -5.94, "lowest_empty": -3.89}}, "dipole_e_Å": -0.18}, {"state": "the arriving gas", "is": "a molecule of HBr", "lengths_Å": {"Br63–H64": 1.42}, "stiff_vibrations_per_cm": [2650], "bonded_neighbours_Å": {"Br63": "H64 1.42", "H64": "Br63 1.42"}, "bader_charges_e": {"Br63": -0.13, "H64": 0.13}, "homo_lumo_gap_eV": {"r²SCAN+rVV10": 6.77, "HSE06-D3(BJ)": 7.31}}, {"state": "the surface after the step", "is": "a minimum", "energy_eV": -0.6, "lengths_Å": {"As55–H64": 1.52, "Br63–H64": 2.95, "Ga51–Br63": 2.3, "Ga51–As55": 3.53}, "stiff_vibrations_per_cm": [2103, 2212], "bonded_neighbours_Å": {"Ga51": "Br63 2.30, As57 2.37, As45 2.40", "As55": "H62 1.51, H64 1.52, Ga40 2.47, Ga49 2.51", "Br63": "Ga51 2.30", "H64": "As55 1.52"}, "bader_charges_e": {"Ga51": 0.85, "As55": 0.2, "Br63": -0.5, "H64": -0.24, "sum over the atoms from the gas": -0.74}, "gap_eV": {"r²SCAN+rVV10": 1.69, "HSE06-D3(BJ)": 2.05}, "band_edges_from_the_vacuum_eV": {"r²SCAN+rVV10": {"highest_filled": -5.92, "lowest_empty": -4.24}, "HSE06-D3(BJ)": {"highest_filled": -6.13, "lowest_empty": -4.08}}, "dipole_e_Å": -0.31}]}, "structures": {"about": "Positions in Å of the reacting groups and the atoms that hold them, with the vacuum along +z. The minima and saddles are r²SCAN+rVV10's. The slab is periodic in its plane, so two bonded atoms may be printed a cell apart.", "the surface before the step": "Ga40 5.98 2.86 12.19; As45 7.99 -1.46 12.21; Ga49 3.79 0.05 14.25; Ga51 8.16 0.32 13.80; As55 5.96 1.32 14.10; As57 10.01 1.62 14.50; H62 6.12 2.25 15.28", "the surface after the step": "Ga40 5.99 2.92 12.13; As45 7.98 -1.45 12.23; Ga49 3.68 0.00 14.25; Ga51 8.64 -0.23 14.19; As55 5.61 1.59 14.18; As57 10.03 1.67 14.48; H62 5.41 2.62 15.27; Br63 8.09 -1.27 16.17; H64 6.90 1.02 14.74"}, "notes_on_the_results": {"doubts": ["One of the potential's lowest adsorbed complexes reacted as DFT relaxed it, by this step or another, so there may be a way with no barrier."]}, "run_times": ["search for the lowest product with the learned potential PET-MAD and D3(BJ), 2 runs (62 to 64 atoms): 105 to 170 s each on 16 vCPUs (AMD EPYC).", "r²SCAN+rVV10 relaxation in VASP, with the learned potential PET-MAD choosing the steps, 10 runs (60 to 64 atoms): 400 to 2,144 s each on 32 vCPUs (AMD EPYC, Intel Xeon).", "r²SCAN+rVV10 single point in VASP, after a rough start in RPBE, 10 runs (60 to 64 atoms): 399 to 1,057 s each on 32 vCPUs (AMD EPYC, Intel Xeon).", "r²SCAN+rVV10 relaxation of a molecule in VASP, with the learned potential PET-MAD choosing the steps (2 atoms): 61 s on 8 vCPUs (AMD EPYC).", "r²SCAN+rVV10 single point of a molecule in VASP, after a rough start in RPBE (2 atoms): 95 s on 8 vCPUs (AMD EPYC).", "relaxations with the learned potential PET-MAD and D3(BJ) (62 atoms): 70 s on 8 vCPUs (AMD EPYC).", "search for the step's paths with the learned potential PET-MAD and D3(BJ), 2 runs (64 atoms): 1,673 to 4,917 s each on 16 vCPUs (AMD EPYC).", "starts for a second search with the learned potential PET-MAD and D3(BJ), 2 runs (64 atoms): 77 to 147 s each on 8 vCPUs (AMD EPYC, Intel Xeon).", "searches for saddles and their ends with a learned potential, and not DFT, 2 runs (64 atoms): 96 to 131 s each on one shared H100.", "single points on a second search's paths with the learned potential PET-MAD and D3(BJ), 2 runs (64 atoms): 33 to 44 s each on 4 vCPUs (AMD EPYC).", "r²SCAN+rVV10 search for saddles and their ends in VASP, with the learned potential PET-MAD choosing the steps, 2 runs (64 atoms): 12,379 to 34,986 s each on 32 vCPUs (AMD EPYC).", "rev-vdW-DF2 single point in VASP, after a rough start in RPBE, 3 runs (62 to 64 atoms): 209 to 361 s each on 32 vCPUs (AMD EPYC, Intel Xeon).", "RPBE single point in VASP, after a rough start in RPBE, 3 runs (62 to 64 atoms): 151 to 259 s each on 32 vCPUs (AMD EPYC, Intel Xeon).", "HSE06-D3(BJ) single point in VASP, after a rough start in RPBE, 3 runs (62 to 64 atoms): 2,305 to 2,870 s each on 32 vCPUs (AMD EPYC).", "rev-vdW-DF2 single point of a molecule in VASP, after a rough start in RPBE (2 atoms): 32 s on 8 vCPUs (AMD EPYC).", "RPBE single point of a molecule in VASP, after a rough start in RPBE (2 atoms): 15 s on 8 vCPUs (AMD EPYC).", "HSE06-D3(BJ) single point of a molecule in VASP, after a rough start in RPBE (2 atoms): 23 s on 8 vCPUs (AMD EPYC).", "r²SCAN+rVV10 force constants by finite differences in VASP, 2 runs (62 to 64 atoms): 6,529 to 10,400 s each on 32 vCPUs (AMD EPYC).", "r²SCAN+rVV10 force constants by finite differences in VASP (2 atoms): 238 s on 8 vCPUs (AMD EPYC)."]}